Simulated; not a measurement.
{"formula": "NpZn3P3", "space_group": "P6_3/mmc", "property": "plasma frequency and Fermi velocity", "method": {"name": "r²SCAN", "program": "The DFT code and BoltzTraP2 26.3.1", "known_error": "In our tests on 28 metals, its plasma frequencies missed the measured ones by 13% in the median and were mostly too high, most of all in the magnets Fe and FeSn, at 1.7 and 2.6 times the measured."}, "notes": ["BoltzTraP2 interpolated the bands from 3176 irreducible k-points. The sums over the Fermi surface are at 300 K, without spin–orbit coupling. The plasma frequency is Drude's, unscreened. All electrons are taken to have one mean free path λ, which isn't calculated. Correlations that make electrons heavier are left out.", "In reality an actinide's 5f bands are much changed by spin–orbit coupling and by correlation, which are left out, so these figures are only a rough guide wherever those bands reach the Fermi level.", "These are the figures of the magnetic order that is given, and can change much with that order.", "The remaining notes are on the crystal's structure and ground state.", "A partly filled 5f shell has several states in r²SCAN, and a calculation can end in one that is up to 0.1 eV per atom above the lowest, with another gap and another ranking of the magnetic orders. In our tests, r²SCAN's volumes for metals with moments on uranium, plutonium or americium ran from 6% too small to 15% too large.", "The ground state's moments on neptunium are the spins alone, without the orbital moments that spin–orbit coupling brings. The real moments on neptunium, and their order, may be quite different, and in many such metals they vanish.", "DFT can miss strong correlation in the 5f bands of neptunium, so the real states at the Fermi level may be quite different.", "r²SCAN can give a metal moments that are too large, or that the real one lacks, and can choose the wrong order."], "caution": "Some of these results are doubtful; see the notes after them.", "values": {"plasma_frequency_eV": 1.44, "rms_fermi_velocity_1e5_m_per_s": 4.79, "resistivity_times_mean_free_path_1e-16_ohm_m2": 118, "lowest_plasma_frequency_eV": 0.48, "highest_plasma_frequency_eV": 1.73, "resistivity_times_mean_free_path_along_best_axis_1e-16_ohm_m2": 82.3, "resistivity_times_mean_free_path_along_worst_axis_1e-16_ohm_m2": 934, "spin_polarisation_of_current_percent": 100}, "structure": {"cell": {"a": 4, "c": 19.756}, "sites": [["Np", "2a", 0, 0, 0], ["Zn", "2c", "1/3", "2/3", 0.25], ["Zn", "4f", "1/3", "2/3", 0.6288], ["P", "2d", "1/3", "2/3", 0.75], ["P", "4f", "1/3", "2/3", 0.0859]], "relaxed_in": "r²SCAN", "starting_structure": "a guess, made by putting other elements into another crystal's structure, and relaxing or resizing it with learned potentials"}, "ground_state": {"method": "r²SCAN", "program": "dft", "energy_above_hull_meV_per_atom": 0, "magnetic_order": "ferromagnetic", "kind_of_order_is_decided_in_this_method": false}, "notes_on_the_results": {"notes": ["The plasma frequency is 1.73 eV in the ab plane and 0.48 along c, with a root mean square of 1.44.", "The resistivity times λ is 82.3 × 10⁻¹⁶ Ω m² in the ab plane and 934 along c, with a harmonic mean of 118.", "The mean plasma frequency is 1.44 eV for the majority spin and 0.00 eV for the minority spin, which add in squares. In these sums the two spins have 0.07 and 0.00 states per eV and atom. With one relaxation time, the current's spin polarisation is 100%, in favour of the majority spin.", "In this method it has few carriers, whose number rests on a slight overlap of the bands, so these figures are only rough.", "The remaining notes are on the crystal's structure and ground state.", "The magnetic order is undecided, since the lowest states are too close to rank with confidence."]}, "run_times": {"this_property": ["r²SCAN single point with band energies, 16 runs (14 atoms, 588 k-points, spin-polarised): from 46 s (bands at 38 k-points) to 3.7 min (bands at 635 k-points) on 16 vCPUs, summing to 27 min.", "BoltzTraP2, band interpolation and Boltzmann transport, 5 runs (14 atoms, 8 bands): from 3 s (38 irreducible k-points) to 14 s (1,200 irreducible k-points) on 4 vCPUs (AMD EPYC), summing to 28 s.", "BoltzTraP2, band interpolation and Boltzmann transport (14 atoms, 8 bands, 3,176 irreducible k-points): 69 s on 32 vCPUs (Intel Xeon).", "Together these used 7.7 vCPU-hours."]}}